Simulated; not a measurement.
{"property": "XPS core-level shifts at a defect", "host": "α-Al₂O₃", "formula": "Al2O3", "space_group": "R-3c", "defect": "an interstitial H next to an interstitial H", "symbol": "H_i–H_i(+2)", "charge": 2, "series": ["Core-level shifts of the host's atoms around an interstitial guest next to an interstitial H in α-Al₂O₃"], "method": "Every value is calculated by DFT, and not measured, in the plane-wave PAW program VASP 6.6.1. The cell has 190 sites, on a lattice from r²SCAN in our DFT code, with one mean-value k-point, a cutoff of 410 eV and the PAW files Al_GW, H and O. The start is the lowest state of this charge in an earlier search of many sites, shapes and spins, in r²SCAN and HSE06. Its relaxation is in the meta-GGA r²SCAN, as a closed shell. That state's bonds, charges and core levels are used to choose at most three atoms, within 5.5 Å of the defect. On that structure, r²SCAN, the screened hybrid HSE06 and the GGA PBEsol give each one's binding energy as the difference of two total energies (ΔSCF), without and with a whole core hole. Its electron leaves the cell, the valence electrons relax, and the atoms and the other core electrons are held. The hole has no spin, and there is no spin–orbit coupling. Such an energy holds a constant of the PAW file, so only its shift is given, from a reference in the same supercell. Our own code aligns each cell with the perfect one by its far atoms' core levels, and takes out the potential of a charged defect's images, as Kumagai and Oba's point charges (Phys. Rev. B 89, 195205) in the crystal's calculated static permittivity. Bader charges are from critic2, with the smooth valence density summed in the whole density's basins, so they can differ from all-electron ones. The warm-ups start from neutral atoms' density, which in a charged cell draws a harmless warning from VASP's mixer (BRMIX).", "definitions": "A positive shift is to a higher binding energy. It's that between two peaks of one sample, with one Fermi level, in the limit of few defects. A defect that moves the Fermi level also moves all the peaks together, which isn't counted. A charged defect's own potential is counted, with no screening by free carriers or by a nearby defect of the other sign. The initial-state part is from the Kohn–Sham core level in the ground state, and the screening part is the rest, which is negative where the electrons screen the hole better than at the reference. The final state is the one that an SCF with a closed shell reached, and there are no satellites, widths or intensities. Few atoms lie beside a dilute defect, so a shift doesn't show that its peak could be seen. A small v is a vacancy.", "lab_check": "This method missed its lab check, whose mark was a mean miss of 25%. On 36 shifts of a host's atom with one or two known bonds changed, r²SCAN's mean miss was 0.63 eV, or 56% of the measured shifts' mean size (59% in HSE06 and 52% in PBEsol). Of the 34 that were measured at 0.3 eV or more, it gave 33 the right sign and 1 almost no shift, but it gave the smaller shift of Si–H in silicon the wrong sign. All are lines of O, C, Si, Ge or As, so no metal's line was checked, and none was measured at a lone defect in a bulk crystal. They are of the same bond at a surface, at an interface or in a film, where its strain, screening and charge differ. Our shift was too large in 13 of the 14 where our defect was charged (mostly O–H), and too small in 15 of the 22 where it was neutral. On 6 shifts between two forms of a guest, mostly in heavily doped or implanted samples, r²SCAN's mean miss was 2.55 eV (89%), with every sign right. Most of that miss is from two shifts in SiO₂ between forms of opposite charge, which it made about 2.5 times too large.", "known_error": "In our tests in r²SCAN, a cell about twice as large moved 35 shifts at 16 charged defects by a mean 0.02 eV (1.5% of their mean size) and at most 0.08, and 12 shifts at 6 neutral ones by a mean 0.04 eV (6%) and at most 0.15, at a deep defect in silicon. A cutoff of 600 eV with harder PAW files for the light elements moved 20 shifts by a mean 0.01 eV (0.7%). Like atoms' core levels in the perfect cells differ by up to 0.04 eV, and mostly by under 0.01, so a shift of under 0.1 eV means little. Searching 61 defects again, with three times the random moves, found a lower state at 7 of their 183 stable charges (4%).", "notes": ["H has no core level.", "In our tests on a few gas molecules, the frozen core of this PAW file for Al put two Al 2p shifts a mean 0.15 eV (12%) off all-electron ΔSCF's in PySCF."], "lines": [{"line": "O 1s", "atom": "O5", "which": "an O that is bonded to H, and is on or near a site of its own, 1.0 Å from the nearest part of the defect", "neighbours_in_r²SCAN": "1 H at 0.99 Å and 3 Al at 1.90 to 2.03 Å", "Bader_charge_in_r²SCAN_e": -1.56, "against": "the line of O in the perfect crystal", "shift_eV": {"r²SCAN": 2.48, "HSE06": 2.48, "PBEsol": 2.33}, "agreement_between_methods": "The three methods agree on the sign. They span 0.15 eV, or 6% of their mean size.", "parts_in_r²SCAN_eV": {"initial_state": 2.18, "screening": 0.3}, "alignment_and_images_included_in_r²SCAN_eV": 0.66, "reference_sites_in_r²SCAN": [{"neighbours": "4 Al at 1.86 to 1.97 Å", "Bader_charge_e": -1.67}]}, {"line": "Al 2p", "atom": "Al17", "which": "the Al whose bonds the defect changes most, or one of several such, which is on or near a site of its own, 4.0 Å from the nearest part of the defect", "neighbours_in_r²SCAN": "6 O at 1.81 to 2.21 Å", "Bader_charge_in_r²SCAN_e": 2.51, "against": "the line of Al in the perfect crystal", "shift_eV": {"r²SCAN": 0.82, "HSE06": 0.83, "PBEsol": 0.81}, "agreement_between_methods": "The three methods agree on the sign. They span 0.02 eV, or 2% of their mean size.", "parts_in_r²SCAN_eV": {"initial_state": 0.81, "screening": 0.01}, "alignment_and_images_included_in_r²SCAN_eV": 0.58, "reference_sites_in_r²SCAN": [{"neighbours": "6 O at 1.86 to 1.97 Å", "Bader_charge_e": 2.51}]}, {"line": "Al 2p", "atom": "Al1", "which": "of the Al at and around the defect, the one with the largest initial-state shift, which is part of the defect itself, on no site of Al's own or sharing one", "neighbours_in_r²SCAN": "6 O at 1.80 to 2.02 Å", "Bader_charge_in_r²SCAN_e": 2.49, "against": "the line of Al in the perfect crystal", "shift_eV": {"r²SCAN": 1.03, "HSE06": 1.01, "PBEsol": 1.01}, "agreement_between_methods": "The three methods agree on the sign. They span 0.02 eV, or 2% of their mean size.", "parts_in_r²SCAN_eV": {"initial_state": 1.1, "screening": -0.07}, "alignment_and_images_included_in_r²SCAN_eV": 0.66, "reference_sites_in_r²SCAN": [{"neighbours": "6 O at 1.86 to 1.97 Å", "Bader_charge_e": 2.51}]}], "structure_in_r²SCAN": {"shape": "One Al lies between the sites, with 6 O at 1.80 to 2.02 Å. One H lies between the sites, with 1 O at 0.99 Å. One H lies between the sites, with 1 O at 0.99 Å. A 6-fold site of Al is empty, 1.58 Å from the Al, 1.42 Å from the H and 1.41 Å from the H.", "largest_force_eV_per_Å": 0.03, "triplet_above_the_closed_shell_at_this_structure_and_k_point_eV": 7.38, "nearest_and_most_shifted_atoms": {"columns": "atom, x, y and z (Å from the defect's middle), Bader charge (e), and initial-state shift (eV; Al 2p and O 1s) from its own site in the perfect crystal, or for one of the defect's own atoms from its reference", "rows": ["Al1 -0.308 0.148 1.457 +2.49 +1.10", "H2 -0.167 -1.171 -0.677 +0.67 –", "H3 0.766 0.895 -0.661 +0.67 –", "O4 0.521 1.432 -1.455 -1.55 +2.09", "O5 0.443 -1.228 -1.457 -1.56 +2.18", "O6 1.353 0.085 0.713 -1.66 +1.34", "O7 -1.143 -1.275 0.712 -1.66 +1.20", "O8 -1.044 1.644 0.774 -1.67 +0.90", "O9 -1.790 0.181 2.763 -1.69 +1.41", "O10 0.529 1.412 2.793 -1.69 +1.39", "O11 0.422 -1.205 2.773 -1.69 +1.42", "O12 -1.788 0.116 -1.565 -1.64 -0.35", "Al13 -0.320 2.891 -0.574 +2.52 +0.82", "Al14 2.165 1.520 -2.357 +2.51 +0.54", "Al15 -0.311 -2.713 -2.365 +2.51 +0.55", "Al16 2.138 -1.261 -0.587 +2.51 +0.95", "Al17 -0.325 -2.667 4.249 +2.51 +0.81"]}, "primitive_cell_Å": ["-4.7596 0.0000 0.0000", "2.3798 -4.1219 0.0000", "-2.3798 1.3740 4.3321"], "supercell_matrix": [[-2, -3, -1], [0, 2, -1], [3, 0, -1]], "nearest_image_Å": 12.7}, "run_times": ["r²SCAN relaxation in VASP, with core levels and a triplet's single point (192 atoms): 1,086 s on 16 vCPUs (AMD EPYC).", "r²SCAN relaxation of the perfect cell in VASP, with core levels and Bader charges (190 atoms): 284 s on 16 vCPUs (AMD EPYC).", "r²SCAN single point in VASP, and its Bader charges in critic2, 2 runs (190 to 192 atoms): 168 to 226 s each on 16 vCPUs (AMD EPYC, Intel Xeon).", "r²SCAN single points without a core hole and with each, in VASP, from a semilocal warm-up, 3 runs (190 to 192 atoms): 305 to 639 s each on 16 vCPUs (AMD EPYC).", "HSE06 single point without a core hole, in VASP, from a semilocal warm-up, 2 runs (190 to 192 atoms): 950 to 979 s each on 16 vCPUs (AMD EPYC).", "HSE06 single point with a core hole, in VASP, from a semilocal warm-up, 5 runs (190 to 192 atoms): 857 to 1,133 s each on 16 vCPUs (AMD EPYC, Intel Xeon).", "PBEsol single points without a core hole and with each, in VASP, from a semilocal warm-up, 3 runs (190 to 192 atoms): 177 to 438 s each on 16 vCPUs (AMD EPYC).", "PBEsol single point without a core hole, in VASP, from a semilocal warm-up (190 atoms): 63 s on 16 vCPUs (Intel Xeon)."]}